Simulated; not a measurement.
{"formula": "YAgMgTe3", "space_group": "P2_1/m", "property": "electric field gradients and quadrupole couplings", "method": {"name": "r²SCAN+rVV10", "program": "dft", "known_error": "In our tests on 74 crystals, 83 quadrupole couplings of various elements lay typically 10% from the measured ones, and within 25% four times in five, though small ones can be far off."}, "notes": ["The gradients are for atoms at rest. Vzz is the tensor's principal value of largest size. A coupling is the size of eQVzz/h, for the isotope's tabulated quadrupole moment Q (Stone, IAEA, INDC(NDS)-0833, 2021). A site's number counts its element's sites in the structure's order.", "Spin–orbit coupling is left out, which can move the gradients at and beside Te. In our tests it moved some heavy elements' by next to nothing, and Bi's in Bi₂Se₃ by over half.", "The remaining notes are on the crystal's structure and ground state.", "r²SCAN+rVV10 puts Cu's and Ag's filled d levels too high, so such a compound's gap is typically 0.6 to 1.1 eV too narrow, and can close.", "With spin–orbit coupling a gap in r²SCAN+rVV10 is usually too narrow, so it needn't be nearer the real one than the gap without."], "values": {"sites": {"Ag": {"Vzz_1e21_V_per_m2": 2.29, "asymmetry": 0.52}, "Y": {"Vzz_1e21_V_per_m2": -4.17, "asymmetry": 0.18}, "Mg": {"Vzz_1e21_V_per_m2": -0.44, "asymmetry": 0.29, "Vzz_axis": "along c (towards a neighbouring Te)", "isotope": "25Mg", "quadrupole_coupling_size_MHz": 2.11, "highest_NQR_line_MHz": 0.624}, "Te1": {"Vzz_1e21_V_per_m2": 11.0, "asymmetry": 0.31}, "Te2": {"Vzz_1e21_V_per_m2": -6.16, "asymmetry": 0.12}, "Te3": {"Vzz_1e21_V_per_m2": 17.6, "asymmetry": 0.5}}}, "structure": {"cell": {"a": 8.394, "b": 4.189, "c": 9.517, "beta": 103.34}, "sites": [["Ag", "2e", 0.0858, 0.25, 0.0785], ["Y", "2e", 0.1922, 0.25, 0.7458], ["Mg", "2e", 0.667, 0.25, 0.6679], ["Te", "2e", 0.0859, 0.25, 0.3707], ["Te", "2e", 0.5834, 0.25, 0.3547], ["Te", "2e", 0.7197, 0.25, 0.9936]], "relaxed_in": "r²SCAN+rVV10", "starting_structure": "a calculated one from the Alexandria database"}, "ground_state": {"method": "r²SCAN+rVV10", "program": "dft", "energy_above_hull_meV_per_atom": 47, "magnetic_order": "none"}, "run_times": {"this_property": ["r²SCAN+rVV10 single point with electric field gradients (12 atoms, 120 k-points): 11 s on 16 vCPUs (AMD EPYC)."]}}